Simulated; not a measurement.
{"formula": "VRh3Ge2", "space_group": "Imma", "property": "magnetic ground state among collinear orders", "method": {"name": "r²SCAN", "program": "dft", "known_error": "On metals of V to Ni other than oxides and halides in our tests, it told rightly whether a magnet has a net moment or is an antiferromagnet in 82 of 96, made strong magnets' net moments 14% too large on average, and gave moments to 13 of 22 that have no magnetic order. Its competing phases and elements may have used any of our builds. Put on one zero, their energies agreed within 0.13 meV per atom in nine of ten, but about one magnetic run in fifty ended in another state."}, "notes": ["The moments are spins alone, and a site's is that within a sphere whose radius is about 0.4 of its atom's shortest bond.", "A label such as Rh1 counts that element's sites, in the structure's order.", "Plain r²SCAN's moments in the antiferromagnetic metals that we tested were about right where the measured ones are large, but 1 to 2 μB too high where those are about 2 μB or less. Plain r²SCAN also gives moments, small or large, to many metals that have no magnetic order."], "caution": "Some of these results are doubtful; see the notes after them.", "structure": {"cell": {"a": 4.013, "b": 6.852, "c": 12.139}, "sites": [["V", "4e", 0, 0.25, 0.1849], ["Rh", "4a", 0, 0, 0], ["Rh", "8h", 0, 0.0348, 0.6679], ["Ge", "4e", 0, 0.25, 0.4613], ["Ge", "4e", 0, 0.25, 0.8451]], "relaxed_in": "r²SCAN", "starting_structure": "a calculated one from the Alexandria database"}, "values": {"magnetic_order": "antiferromagnetic", "kind_of_order_is_decided_in_this_method": true, "net_moment_μB_per_formula_unit": 0.0, "site_moments_μB": {"V": [1.5, -1.5], "Rh1": [0.07, -0.07], "Rh2": [0.04, -0.04]}, "list_of_orders": [{"order": "the ground state's order (spins opposed in all of the V–V pairs at 2.55 Å and none at 5.65 Å)", "energy_meV_per_magnetic_atom": -136}, {"order": "spins opposed in all of the V–V pairs at 2.55 Å and all at 5.65 Å", "energy_meV_per_magnetic_atom": -114}, {"order": "spins opposed in half of the V–V pairs at 2.55 Å and none at 5.65 Å", "energy_meV_per_magnetic_atom": -87}, {"order": "spins opposed in none of the V–V pairs at 2.55 Å and half at 5.65 Å (0.4 μB on V)", "energy_meV_per_magnetic_atom": -2.6}, {"order": "parallel spins (0.3 μB on V)", "energy_meV_per_magnetic_atom": 0}]}, "ground_state": {"method": "r²SCAN", "program": "dft", "energy_above_hull_meV_per_atom": 69}, "notes_on_the_results": {"notes": ["By their coarse meshes of k-points, the list's energies can be several meV off.", "Spins are opposed in all of the V–V pairs at 2.55 Å. The spins form alternating (100) layers, 2.0 Å apart. Only some starts reach its moments, and DFT often gives such a metal moments that the real one lacks, so this one's may not be real.", "This is the lowest state found from 18 collinear starts. The list's distances and energies, per V, are from rougher runs with fewer k-points, on one structure close to the final one. With the two compared states relaxed and with the full k-points, this state lies 90 meV per V below the state without moments. The list leaves out further states, from +0.3 up."]}}